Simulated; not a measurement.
{"formula": "BaNdCuO2(BO3)", "space_group": "P4bm", "property": "relaxed structure and formation energy", "method": {"name": "r²SCAN+U (U = 3 eV on Cu)", "program": "our DFT code", "known_error": "On oxides, oxysalts and halides of mono- and divalent Cu in our tests, each left out of the fit of its elements' energies, it missed measured formation enthalpies by 0.02 eV per atom on average. Its competing phases and elements may have used one too. Put on one zero, their energies agreed within 0.13 meV per atom in nine of ten, but about one magnetic run in fifty ended in another state."}, "notes": ["A learned potential took the relaxation's first steps, and DFT finished it. No distortion of lower symmetry was looked for, except any that an order of spins or orbitals brings, so the crystal may be unstable against one.", "The hull is built from a list of measured and predicted phases of these elements, in the same method. Most of those were relaxed by a learned potential and then loosely by DFT, which in a few left the potential's cell as it was.", "The energies of the metals with a U, and of O₂, F₂ and Cl₂, each have a shift that is fitted to measured formation enthalpies.", "A label such as O1 counts that element's sites, in the structure's order.", "Our list of phases has no other structure of this formula, so none was compared.", "Nd is calculated as trivalent, with its 4f electrons held in the core, so their moment and levels are left out. Its PAW file is pslibrary's, regenerated with an added f projector that was set by agreement with VASP.", "Holding 4f in the core leaves false steps in formation energy from one lanthanide to the next. In our tests against measurement, and relative to La₂O₃, the sesquioxides in plain r²SCAN are bound too weakly by 0.4 eV for each Pr, 0.25 for Nd and 0.1 for Sm, and too strongly by up to 0.1 for Tb to Er and 0.2 for Tm. Gd's and Lu's, with 4f in the valence, are 0.15 and 0.2 too weak on that scale. The steps are smaller in alloys. The energy above the hull mostly cancels these steps. A frozen 4f shell overstates the lanthanides' contraction. In our r²SCAN tests against measured cells, insulators' volumes were typically 2% too large with Pr or Nd and 1 to 2% too small with Dy to Tm, against 0.5% too large with Y, La or Lu.", "In our tests on ten oxides and oxychlorides of divalent Cu, the gap in r²SCAN with a U missed measured ones by 0.4 eV on average, and was from 1.0 too narrow to 0.4 too wide.", "r²SCAN+U can choose the wrong magnetic order, or give one to a crystal that really has none."], "caution": "Some of these results are doubtful; see the notes after them.", "structure": {"cell": {"a": 5.532, "c": 7.476}, "sites": [["Ba", "2a", 0, 0, 0], ["Nd", "2a", 0, 0, 0.4934], ["Cu", "2b", 0.5, 0, 0.2686], ["B", "2b", 0.5, 0, 0.7601], ["O", "2b", 0.5, 0, 0.9454], ["O", "4c", 0.1549, 0.6549, 0.6718], ["O", "4c", 0.2526, 0.7526, 0.2877]], "relaxed_in": "r²SCAN+U (U = 3 eV on Cu)", "before_relaxation": {"source": "a calculated one from the Materials Project", "space_group": "P4bm", "cell": {"a": 5.555, "c": 7.658}, "sites": [["Ba", "2a", 0, 0, 0], ["Nd", "2a", 0, 0, 0.4923], ["Cu", "2b", 0.5, 0, 0.2716], ["B", "2b", 0.5, 0, 0.7515], ["O", "2b", 0.5, 0, 0.9337], ["O", "4c", 0.1552, 0.6552, 0.6637], ["O", "4c", 0.2524, 0.7524, 0.2866]]}}, "values": {"formation_energy_eV_per_atom": -2.791, "energy_above_hull_meV_per_atom": 0, "band_gap_eV": 1.28, "gap_is_direct": false, "least_direct_gap_eV": 1.96, "density_g_per_cm3": 6.33, "volume_Å3_per_atom": 12.71, "magnetic_order_without_4f_moments": "antiferromagnetic", "kind_of_order_is_decided_in_this_method": true, "net_moment_without_4f_moments_μB_per_formula_unit": 0.0, "dimensions_of_bonding": 3, "is_polar": true, "nearest_neighbours_Å": {"B–O": 1.38, "Cu–O": 1.94, "Nd–O": 2.48, "Ba–O": 2.8}, "neighbours": {"Ba": "12 O (4 at 2.80, 4 at 2.91 and 4 at 3.22 Å) [distorted BaO₁₂ cuboctahedron]", "Nd": "8 O (4 at 2.48 and 4 at 2.49 Å)", "Cu": "5 O (2 at 1.94, 2 at 1.98 and 1 at 2.42 Å) [CuO₅ square pyramid]", "B": "3 O (2 at 1.38 and 1 at 1.39 Å)", "O1": "1 B at 1.39 Å, 1 Cu at 2.42 Å (B–O–Cu 180°) and 4 Ba at 2.80 Å", "O2": "1 B at 1.38 Å, 2 Nd at 2.48 Å and 2 Ba at 3.22 Å", "O3": "2 Cu at 1.94 and 1.98 Å (172° apart), 2 Nd at 2.49 Å and 2 Ba at 2.91 Å"}, "shortest_distances_of_other_pairs_Å": {"Nd–Cu": 3.24, "Ba–B": 3.3, "Ba–Cu": 3.42, "Ba–Nd": 3.69, "Ba–Ba": 3.91, "Nd–Nd": 3.91, "Cu–Cu": 3.91}, "lowest_mixture_of_other_formulas": [{"formula": "Ba3(BO3)2", "space_group": "C2/c", "share_of_atoms": 0.407, "formation_energy_eV_per_atom": -3.107, "structure_is_from": "our own calculations"}, {"formula": "Nd2CuO4", "space_group": "I4/mmm", "share_of_atoms": 0.259, "formation_energy_eV_per_atom": -2.898, "structure_is_from": "the Materials Project"}, {"formula": "NdBO3", "space_group": "Pnma", "share_of_atoms": 0.185, "formation_energy_eV_per_atom": -3.383, "structure_is_from": "the Materials Project"}, {"formula": "CuO", "space_group": "C2/c", "share_of_atoms": 0.148, "formation_energy_eV_per_atom": -0.813, "structure_is_from": "the Materials Project"}], "energy_above_that_mixture_meV_per_atom": -27}, "notes_on_the_results": {"notes": ["The formation energy is relative to bcc Ba, double hcp Nd, Cu's fitted energy, α-rhombohedral B and O₂'s fitted energy.", "The relaxed crystal is itself among the listed phases, one from the Materials Project, and the Materials Project or the COD lists a sample in its space group.", "Occupations of the d shells' natural orbitals, out of 1 for each spin, with U = 3 eV on Cu: Cu, majority 1.00 × 3, 0.98, 0.97 and minority 1.00 × 3, 0.98, 0.42.", "The electrons with a U may settle in several states, and this is the lowest that a search found in this cell.", "The band gap is indirect, from X to M. The least direct gap lies at A."]}, "run_times": {"relaxation_and_ground_state": ["The learned potential PET-OMat, first guess at the structure, which DFT may not use (18 atoms): 7 s on 4 vCPUs (AMD EPYC).", "Our DFT code, r²SCAN+U single point, 10 runs (18 atoms): from 19 s (36 k-points, spin-polarised) to 45 s (150 k-points, spin-polarised, light settings) on 4 vCPUs (AMD EPYC), summing to 5.4 min.", "Our DFT code, r²SCAN+U single point, 8 runs (spin-polarised): from 28 s (36 atoms, 72 k-points, light settings) to 75 s (36 atoms, 90 k-points, light settings) on 16 vCPUs (AMD EPYC), summing to 5.5 min.", "Our DFT code, r²SCAN+U search for the lowest filling of the orbitals, 2 runs (18 atoms, 18 k-points, spin-polarised, light settings): 21 to 85 s each on 4 vCPUs (AMD EPYC).", "Our DFT code, r²SCAN+U relaxation, 2 runs (18 atoms, spin-polarised): 20 s (36 k-points, 6 steps) and 50 s (245 k-points, 7 steps) on 16 vCPUs (AMD EPYC).", "Our DFT code, r²SCAN+U single point with band energies, 3 runs (18 atoms, 245 k-points, spin-polarised): from 26 s (bands at 42 k-points) to 2.1 min (bands at 72 k-points) on 16 vCPUs, summing to 3.1 min.", "Together these used 3.1 vCPU-hours."]}}